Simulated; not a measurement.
{"material": "amorphous Ge₂₅Si₂₅Te₂₈Se₂₂", "family": "selector and phase-change alloys", "design": {"base": "Te", "second": "Se", "second_percent": 22, "third": "Ge", "third_percent": 25, "fourth": "Si", "fourth_percent": 25}, "nominal_atomic_percent": {"Ge": 25.0, "Se": 22.0, "Si": 25.0, "Te": 28.0}, "method": "One cell of this glass, which learned potentials quenched from the melt and DFT then relaxed. One cell's values scatter about the glass's. The melts were cooled under a load, which was chosen to bring six trial glasses near their measured densities. So fast a quench leaves more disorder than a real glass has, and the composition may really crystallise or unmix. VASP then calculated the cells in r²SCAN+rVV10 at one k-point, without spin. A cell counts as relaxed if no force is over 0.15 eV/Å. A learned potential proposes how the ions follow a strain or a field, and directions in which it slides are pinned. That can leave one cell's modulus a fifth too high. The moduli are Voigt's averages, an upper bound. Neighbours are counted within 0.4 Å of the sum of their covalent radii but not across four-membered rings, and their means are over the atoms. The mean bond length averages each kind of bond's median. The formation energy is from the elements' crystals and molecules, whose runs had their own cutoff and k-meshes, with no correction. The electrons' responses are plain r²SCAN's. The spectrum is of independent electrons on a finer mesh, with the empty bands raised by HSE06's shift. Tauc's line is fitted where α is 100,000 to 400,000 per cm. The index is at 1550 nm, from that spectrum alone. The index leaves out the defects' absorption, below the Tauc gap or under 0.25 eV in r²SCAN. A nearly gapless cell's index can be a fifth from the others'.", "check_against_measurements": {"summary": "Against measurements on chalcogenide films and glasses, this method's mean error, and its root-mean-square error in a change, were: density 3% low and 4% (32 cases, and 1 with no value); Young's modulus 14% low and 20% (32 cases); index 7% high and 11% (18 cases); dielectric constant κ 4% high and 24% (8 cases, and 2 with no value); Tauc gap 22% low and 29% (27 cases). Over amorphous materials of all sorts, they were 1% high and 2% for 50 bond lengths, and 1% high and 13% for 53 coordination numbers. Between like materials the Tauc gap did no better than predicting no change. There were too few cases to judge dielectric constant κ. No formation energy or thermal conductivity was compared.", "properties": {"density": {"bar": "met", "least_change_taken_as_resolved": "10%"}, "Young's modulus": {"bar": "missed, with an error in a change of 20%, against a bar of 13% and 44% for predicting no change", "least_change_taken_as_resolved": "22%"}, "refractive index": {"bar": "missed, with an error in a change of 11%, against a bar of 3.5% and 22% for predicting no change", "least_change_taken_as_resolved": "13%"}, "mean bond length": {"bar": "missed, with an error in a change of 2.7% among films, against a bar of 2% and 22% for predicting no change", "least_change_taken_as_resolved": "4%"}, "mean coordination number": {"bar": "missed, with an error in a change of 13% (15% among films), against a bar of 10% and 69% for predicting no change", "least_change_taken_as_resolved": "17%"}}, "failed": {"Tauc gap, between like materials": "an error in a change of 29%, against a bar of 9% and 24% for predicting no change"}}, "atoms_in_the_cell": {"Ge": 25, "Se": 22, "Si": 25, "Te": 28}, "density_g_per_cm3": 4.345, "youngs_modulus_gpa": 26.19, "mean_coordination": 2.98, "mean_bond_length_angstrom": 2.473, "formation_energy_ev_per_atom": -0.067, "static_dielectric_constant": 11.814, "refractive_index": 3.129, "tauc_gap_ev": 1.136, "bulk_modulus_gpa": 18.487, "shear_modulus_gpa": 10.361, "electronic_dielectric_constant": 8.811, "hse06_gap_between_levels_at_gamma_ev": 1.107, "failures": [], "structure_from_the_learned_potential": {"cubic_cell_side_angstrom": 14.438, "positions_angstrom": {"Ge": [[7.954, 12.875, 12.856], [5.24, 0.909, 3.744], [10.178, 6.763, 0.607], [2.097, 5.222, 11.333], [14.382, 9.502, 0.277], [11.665, 9.097, 12.179], [4.279, 11.711, 4.1], [1.91, 5.083, 2.363], [2.241, 1.782, 2.042], [4.063, 6.447, 12.276], [0.152, 14.243, 12.224], [3.798, 13.611, 2.7], [2.884, 3.806, 9.4], [1.168, 10.766, 2.106], [4.837, 4.508, 7.891], [11.092, 8.781, 1.664], [7.501, 7.757, 11.696], [2.366, 3.753, 13.341], [10.384, 10.125, 10.379], [3.361, 1.559, 10.442], [7.724, 0.738, 3.657], [0.054, 1.55, 9.039], [6.88, 2.897, 7.13], [9.546, 12.35, 10.992], [4.575, 10.156, 14.19]], "Se": [[4.578, 3.083, 2.862], [12.382, 13.792, 6.475], [7.602, 2.091, 14.382], [1.319, 2.337, 4.291], [8.654, 7.172, 6.269], [8.679, 4.947, 9.307], [6.142, 9.664, 6.807], [3.625, 12.34, 6.314], [3.104, 9.582, 9.044], [10.926, 10.306, 6.622], [5.294, 13.557, 0.845], [12.096, 1.981, 2.35], [7.33, 4.212, 5.049], [11.511, 7.06, 8.675], [1.024, 3.456, 7.957], [14.007, 2.099, 11.282], [12.92, 14.177, 14.176], [6.642, 11.533, 3.919], [4.343, 12.089, 11.335], [5.399, 6.679, 8.868], [11.273, 2.936, 13.128], [12.008, 5.409, 1.187]], "Si": [[6.739, 10.104, 8.96], [11.065, 14.216, 10.966], [9.239, 7.029, 8.47], [3.091, 9.82, 3.303], [3.896, 10.162, 6.968], [11.1, 0.633, 13.205], [11.723, 9.351, 8.559], [10.718, 14.417, 5.019], [4.891, 10.002, 10.426], [10.362, 8.424, 5.413], [10.877, 2.227, 4.315], [6.875, 5.845, 10.391], [11.011, 3.395, 0.902], [12.38, 1.277, 7.744], [8.98, 0.211, 14.298], [5.235, 8.585, 12.351], [13.05, 8.438, 3.105], [13.996, 8.542, 11.319], [8.733, 3.475, 1.453], [8.801, 13.753, 2.037], [6.981, 12.338, 1.817], [8.655, 2.902, 3.748], [6.252, 13.289, 11.133], [3.355, 3.138, 4.871], [8.472, 8.818, 9.809]], "Te": [[5.645, 4.32, 11.924], [7.626, 12.524, 9.085], [3.839, 5.454, 0.359], [13.023, 12.834, 10.413], [7.848, 5.826, 1.241], [4.602, 1.402, 6.299], [12.334, 6.926, 4.958], [7.337, 10.682, 14.316], [1.965, 14.174, 9.203], [1.441, 9.731, 12.533], [9.183, 9.22, 3.335], [14.184, 9.504, 8.947], [11.336, 10.673, 14.296], [4.752, 8.501, 1.939], [0.465, 3.488, 0.695], [0.716, 7.501, 2.041], [14.029, 6.015, 11.515], [10.129, 6.901, 12.426], [3.167, 1.316, 13.062], [12.052, 3.347, 6.277], [13.733, 10.695, 3.943], [3.46, 5.415, 5.823], [5.964, 1.175, 10.217], [10.407, 1.543, 9.298], [1.427, 13.376, 1.677], [8.395, 14.343, 6.017], [2.44, 8.74, 5.495], [10.882, 12.795, 3.08]]}}, "structure_relaxed_by_dft": {"cubic_cell_side_angstrom": 14.409, "positions_angstrom": {"Ge": [[7.928, 12.751, 12.825], [5.224, 1.142, 3.805], [10.265, 6.563, 0.485], [2.227, 5.261, 11.163], [14.399, 10.4, 14.381], [11.79, 8.943, 12.13], [4.377, 11.815, 4.283], [1.589, 5.886, 2.001], [2.201, 2.163, 1.97], [4.112, 6.459, 12.174], [0.22, 14.133, 12.158], [3.822, 13.754, 2.956], [3.005, 3.77, 9.346], [1.359, 10.984, 2.018], [4.977, 4.572, 7.957], [10.828, 8.655, 1.643], [7.638, 7.689, 12.202], [2.293, 3.835, 13.228], [10.364, 9.944, 10.415], [3.395, 1.543, 10.447], [7.655, 0.747, 3.643], [0.104, 1.527, 8.983], [6.921, 2.928, 7.116], [9.549, 12.177, 11.016], [4.431, 10.037, 14.08]], "Se": [[4.613, 3.291, 2.87], [12.275, 13.708, 6.476], [7.52, 1.918, 14.334], [1.283, 2.863, 4.185], [8.769, 6.96, 6.404], [8.674, 4.857, 9.468], [6.179, 9.383, 6.806], [3.89, 12.287, 6.567], [3.103, 9.413, 9.011], [10.775, 10.227, 6.556], [5.004, 13.295, 0.936], [12.03, 1.721, 2.364], [7.337, 4.222, 5.0], [11.579, 7.045, 8.679], [1.086, 3.444, 7.92], [14.01, 2.041, 11.235], [12.977, 14.008, 14.145], [6.696, 11.419, 3.95], [4.334, 12.056, 11.187], [5.473, 6.666, 9.098], [11.337, 2.818, 13.18], [11.678, 5.153, 1.795]], "Si": [[6.781, 9.862, 8.974], [11.04, 14.095, 10.994], [9.289, 6.918, 8.644], [3.139, 9.989, 3.363], [3.964, 10.028, 6.984], [11.115, 0.506, 13.241], [11.665, 9.338, 8.494], [10.572, 14.339, 5.074], [4.875, 9.906, 10.381], [10.363, 8.264, 5.418], [10.816, 2.141, 4.298], [6.989, 5.92, 10.674], [10.931, 3.187, 0.982], [12.357, 1.237, 7.722], [8.968, 0.091, 14.279], [5.31, 8.534, 12.249], [12.906, 8.512, 2.852], [14.095, 8.658, 11.158], [8.653, 3.348, 1.385], [8.661, 13.655, 2.032], [6.835, 12.239, 1.837], [8.622, 2.894, 3.698], [6.289, 13.189, 11.019], [3.357, 3.441, 4.865], [8.414, 8.588, 10.068]], "Te": [[5.61, 4.242, 11.952], [7.699, 12.294, 9.032], [3.722, 5.585, 0.302], [13.006, 12.717, 10.415], [7.827, 5.639, 0.733], [4.48, 1.588, 6.302], [12.531, 7.031, 4.877], [7.229, 10.605, 14.307], [2.014, 14.125, 9.191], [1.6, 9.884, 12.271], [8.949, 8.8, 3.401], [14.139, 9.586, 8.739], [11.084, 10.479, 14.2], [4.625, 8.508, 1.964], [0.373, 3.775, 0.593], [14.284, 7.754, 0.832], [14.196, 6.088, 11.24], [10.949, 6.482, 12.42], [3.178, 1.397, 13.071], [11.98, 3.299, 6.239], [13.731, 10.705, 3.689], [3.625, 5.65, 5.954], [5.998, 1.11, 10.109], [10.41, 1.478, 9.326], [1.304, 13.63, 2.52], [8.238, 14.374, 6.058], [2.219, 8.972, 5.457], [10.628, 12.611, 3.199]]}}, "run_times": ["melt and quench on a learned NEP in LAMMPS, and an anneal on PET-MAD-S 1.6, 6 runs (100 atoms): 867 to 1,205 s each on 4 vCPUs (AMD EPYC).", "r²SCAN+rVV10 relaxation in VASP, 6 runs (100 atoms): 418 to 1,793 s each on 16 vCPUs (AMD EPYC, Intel Xeon).", "r²SCAN response to a field in VASP, 4 runs (100 atoms): 2,357 to 2,981 s each on 16 vCPUs (AMD EPYC, Intel Xeon).", "r²SCAN+rVV10 force constants in VASP, 4 runs (100 atoms): 427 to 634 s each on 16 vCPUs (AMD EPYC, Intel Xeon).", "r²SCAN+rVV10 elastic constants in VASP, 6 runs (100 atoms): 756 to 1,161 s each on 16 vCPUs (AMD EPYC, Intel Xeon).", "HSE06 levels in VASP, 4 runs (100 atoms): 121 to 192 s each on 16 vCPUs (AMD EPYC, Intel Xeon).", "r²SCAN optical spectrum in VASP, 4 runs (100 atoms): 297 to 700 s each on 16 vCPUs (AMD EPYC, Intel Xeon)."]}